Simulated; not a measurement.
{"formula": "BaCuScS3", "space_group": "Cmcm", "property": "lattice thermal conductivity", "of": {"temperature_K": 600}, "method": {"name": "the phonons' Boltzmann equation with three-phonon, four-phonon and isotope scattering, and wave-like tunnelling between branches, on forces from r²SCAN", "program": "The DFT code, phono3py 4.13 and FourPhonon 1.3, with our own scripts for the force constants", "known_error": "In our test of r²SCAN near 300 K on 7 crystals with such strongly damped phonons, it was typically a factor of 1.4 from the measured value, and mostly too low."}, "notes": ["The crystal is taken as perfectly ordered, and any mixing of its elements on one kind of site, as in a solid solution, would usually lower the conductivity, and greatly if their masses differ widely.", "The conductivity is a mean over directions, for the perfect lattice as it is at 0 K, whether or not that survives to this temperature.", "The force constants were fitted to the forces in 118 randomly displaced supercells, with Born charges found by perturbation theory with r²SCAN.", "The strongest bonds set the cubic forces' share, which says little of a loosely held atom.", "The carriers' medians are weighted by the heat that each mode carries, and that of the free path needn't be the product of the other two. These medians follow whichever modes still carry the heat, so more scattering can raise them.", "Branches are counted from the lowest at each wavevector.", "The phonons' mesh has 750 wavevectors, and a listed mode's share of the heat is that of all its equivalent wavevectors together. The modes nearest Γ also stand for the longer waves that the mesh misses, so their shares, and those of the lowest frequencies, depend on the mesh.", "Tunnelling between branches is in the conductivity, and is left out of the shares of the heat and of the medians.", "The grains' walls are taken to scatter every phonon. The values by axis within one grain have the bulk crystal's tunnelling.", "An element's sites are numbered in the order in which the structure lists them.", "Wavevectors q are in the reciprocal axes of the conventional cell.", "The remaining notes are on the crystal's structure and ground state.", "r²SCAN puts Cu's and Ag's filled d levels too high, so such a compound's gap is typically 0.6 to 1.1 eV too narrow, and can close."], "caution": "Some of these results are doubtful; see the notes after them.", "values": {"conductivity_W_per_m_K": 1.6, "conductivity_by_axis_W_per_m_K": {"a": 2.1, "b": 1.2, "c": 1.4}, "isotopically_pure_conductivity_W_per_m_K": 1.6, "conductivity_in_100_nm_grains_W_per_m_K": 1.3, "conductivity_by_axis_within_one_100_nm_grain_W_per_m_K": {"a": 1.8, "b": 0.9, "c": 1.3}, "frequency_below_which_heat_is_carried_in_100_nm_grains_cm-1": {"50%": 70, "90%": 192}, "percent_of_heat_by_the_lowest_three_branches_in_100_nm_grains": 48, "lattice_thermal_diffusivity_mm2_per_s": 0.83, "isochoric_heat_capacity_MJ_per_m3_K": 1.9, "heat_carriers": {"median_free_path_nm": 7.7, "median_speed_km_per_s": 2.7, "median_lifetime_ps": 3.8, "percent_of_heat_capacity_that_carries_half_the_heat": 1.4}, "frequency_below_which_heat_is_carried_cm-1": {"50%": 59, "90%": 182}, "percent_of_heat_by_frequency_cm-1": {"0 to 25": 16, "25 to 50": 28, "50 to 75": 17, "75 to 100": 11, "100 to 125": 6, "125 to 150": 4, "150 to 175": 6, "175 to 200": 5, "200 to 225": 2, "over 225": 4}, "percent_of_heat_by_branch": {"1": 15, "2": 18, "3": 23, "4": 3, "5": 6, "6": 3, "7 to 36": 32}, "modes_that_carry_the_most_heat": [{"branch": 3, "at": "q = (0, 1/5, 0)", "equivalent_wavevectors": 2, "frequency_cm-1": 24, "speed_km_per_s": 4.8, "lifetime_ps": 47, "percent_of_heat": 4.9}, {"branch": 3, "at": "q = (1/15, 0, 0)", "equivalent_wavevectors": 2, "frequency_cm-1": 31, "speed_km_per_s": 5.2, "lifetime_ps": 24, "percent_of_heat": 3.7}, {"branch": 2, "at": "q = (1/15, 1/5, 0)", "equivalent_wavevectors": 4, "frequency_cm-1": 22, "speed_km_per_s": 2.8, "lifetime_ps": 33, "percent_of_heat": 2.4}, {"branch": 1, "at": "q = (1/15, 0, 0)", "equivalent_wavevectors": 2, "frequency_cm-1": 17, "speed_km_per_s": 2.8, "lifetime_ps": 40, "percent_of_heat": 1.8}, {"branch": 2, "at": "q = (0, 0, 1/5)", "equivalent_wavevectors": 2, "frequency_cm-1": 20, "speed_km_per_s": 2.8, "lifetime_ps": 29, "percent_of_heat": 1.7}, {"branch": 3, "at": "q = (1/15, 1/5, 0)", "equivalent_wavevectors": 4, "frequency_cm-1": 40, "speed_km_per_s": 5.1, "lifetime_ps": 6.5, "percent_of_heat": 1.6}, {"branch": 1, "at": "q = (1/15, 1/5, 1/5)", "equivalent_wavevectors": 8, "frequency_cm-1": 27, "speed_km_per_s": 2.5, "lifetime_ps": 13, "percent_of_heat": 1.6}, {"branch": 1, "at": "q = (0, 1/5, 1/5)", "equivalent_wavevectors": 4, "frequency_cm-1": 24, "speed_km_per_s": 2.7, "lifetime_ps": 18, "percent_of_heat": 1.4}], "heat_capacity_weighted_anharmonic_linewidth_percent_of_frequency": 5.2, "cubic_forces_at_classical_thermal_displacements_percent_of_harmonic": 29, "four_phonon_percent_of_heat_carrying_phonons_scattering": 15, "tunnelling_percent_of_conductivity": 14}, "structure": {"cell": {"a": 3.894, "b": 13.446, "c": 9.804}, "sites": [["Ba", "4c", 0, 0.256, 0.25], ["Cu", "4c", 0, 0.5329, 0.25], ["Sc", "4a", 0, 0, 0], ["S", "4c", 0, 0.9375, 0.25], ["S", "8f", 0, 0.3732, 0.5544]], "relaxed_in": "r²SCAN", "starting_structure": "a calculated one from the Materials Project"}, "ground_state": {"method": "r²SCAN", "program": "dft", "energy_above_hull_meV_per_atom": 0, "magnetic_order": "none"}, "notes_on_the_results": {"notes": ["The conductivity would be 17% higher without four-phonon scattering, and unchanged in the relaxation-time approximation.", "Our own correction for the longest sound waves, which phono3py's mesh samples poorly, gives 10% of the conductivity.", "Tunnelling isn't calculated again for the mean values without four-phonon scattering, with one isotope of each element and in grains, but is held at 0.23 W/(m K).", "By the fitted force constants, the lowest optical mode at Γ is 65 cm⁻¹, moving the atoms mostly along a, with 68% of its kinetic energy on Ba and 24% on Cu; and the lowest mode of the waves that double the cell, at q = (0, 0, 1/2), is 41 cm⁻¹, moving the atoms mostly along b, with 50% of its kinetic energy on Ba, 23% on S (15% on S2) and 17% on Cu.", "At 600 K its phonons are strongly damped. Heat then also shifts their frequencies, which is left out, and can change the value by a third or more.", "A separate calculation of its harmonic spectrum, by frozen waves, found no imaginary mode at its own wavevectors."]}, "run_times": {"this_property": ["Drawing of randomly displaced supercells: 2 s on 4 vCPUs (AMD EPYC).", "r²SCAN single point, 104 runs: from 9 s (36 atoms, 12 k-points) to 39 s (60 atoms, 24 k-points) on 16 vCPUs (AMD EPYC), summing to 28 min.", "r²SCAN single point, 18 runs: from 18 s (48 atoms, 5 k-points) to 33 s (36 atoms, 2×2×2 k-mesh) on 4 vCPUs (AMD EPYC), summing to 7.8 min.", "r²SCAN DFPT permittivity and Born charges with their ground state (12 atoms, 96 k-points, further k-points of its own for the field's response): 29 s on 16 vCPUs (AMD EPYC).", "phono3py and FourPhonon, phonon Boltzmann transport with three-phonon scattering and randomly sampled four-phonon processes, after a fit of force constants to given forces (12 atoms, 750 three-phonon q-points): 2.9 min on 16 vCPUs (AMD EPYC).", "Together these used 8.9 vCPU-hours."]}}